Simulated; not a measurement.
{"formula": "Gd5Si4", "space_group": "Pnma", "property": "optical response and colour of a metal", "method": {"name": "r²SCAN", "program": "dft", "known_error": "In our tests on 21 metals, its reflectance near 633 nm missed the measured one by 4 percentage points in the median, but by 19 to 28 in copper, TiN and AuAl₂, and in an earlier test by 38 in VN."}, "notes": ["The spectrum is that of independent particles, without local fields or spin–orbit coupling. The free electrons' damping isn't calculated, but taken as 0.1 eV. The transitions between bands are smeared by 0.1 eV, and their lifetimes, which would smooth peaks and dips, are left out.", "A reflectance is a flat surface's at normal incidence, and the colour is that of its mirror reflection in daylight. They and ε are means over polarisations. The film is free-standing and has that mean ε, and the sunlight is AM1.5G. The sphere is far smaller than the wavelength, and a value for a range is a mean over photon energy.", "These are the figures of the magnetic order that is given, and can change much with that order. The plasma energy and colour can be far off if the moments are false. r²SCAN misplaces the f levels of Gd, so the transitions from or to them are unreliable.", "The lowest plasmon is taken as the first energy at which ε₁ rises through zero with an ε₂ under 2, or under 5 if that zero is sharp. The strongest peak of energy loss can lie far higher. Over 8 eV ε₁ often grazes zero, so the plasmon can be many eV wide, and another zero could have counted. Its energy hasn't been tested against measurement.", "The remaining notes are on the crystal's structure and ground state.", "r²SCAN can choose the wrong magnetic order in a metal."], "values": {"unscreened_plasma_energy_of_free_electrons_eV": 1.37, "least_unscreened_plasma_energy_over_polarisations_eV": 1.1, "polarisation_of_plasmon_and_onset": "along a", "lowest_plasmon_eV": 14.32, "interband_onset_eV": null, "reflectance_percent": {"450 nm": 45, "550 nm": 46, "633 nm": 45, "650 nm": 45}, "permittivity_at_633_nm": {"ε1": 8.8, "ε2": 16}, "interband_ε2": {"0.5 eV": 33, "0.75 eV": 21, "1 eV": 11, "1.25 eV": 14, "1.5 eV": 16, "2 eV": 16, "3 eV": 13, "5 eV": 9.4}, "colour_CIELAB": {"L*": 73, "a*": -1, "b*": 0, "C*": 1}, "sunlight_absorbed_by_an_opaque_piece_percent": 55, "daylight_through_a_10_nm_film_percent": 27, "width_of_hyperbolic_range_eV": 0.0, "absorption_of_a_small_sphere_in_water_um2_per_um3": {"400 to 700 nm": 13, "700 to 1350 nm": 4.8}, "mean_interband_ε2_from_800_to_2500_nm": 17}, "structure": {"cell": {"a": 7.553, "b": 14.767, "c": 7.749}, "sites": [["Gd", "4c", 0.1386, 0.25, 0.008], ["Gd", "8d", 0.0339, 0.5983, 0.6837], ["Gd", "8d", 0.186, 0.6223, 0.1798], ["Si", "4c", 0.0189, 0.25, 0.5961], ["Si", "4c", 0.2518, 0.25, 0.3763], ["Si", "8d", 0.1382, 0.041, 0.9748]], "relaxed_in": "r²SCAN", "starting_structure": "a measured one from the Crystallography Open Database"}, "ground_state": {"method": "r²SCAN", "program": "dft", "energy_above_hull_meV_per_atom": 0, "magnetic_order": "ferromagnetic"}, "notes_on_the_results": {"notes": ["The free electrons' plasma energy is 1.37 eV (1.6 along a, 1.1 along b and 1.4 along c). The plasmon is given for light polarised along a, where the crystal conducts best. That polarisation's ε₁ first rises through zero at 0.68 eV, but with an ε₂ of 23 that is too damped to count as a plasmon. The lowest zero that is sharp, or has little loss, is the plasmon at 14.32 eV.", "Up to 8 eV, the mean ε₂ of the transitions between bands has a local peak of 17 at 1.6 eV. For light polarised along a, the ε₂ of the transitions between bands is already over 1 at 0.3 eV, the lowest energy that is looked at, so no onset is given. A clear window, in which it stays under 1 just above the plasmon, is looked for only where the plasmon lies under 5 eV.", "At 633 nm, depending on the polarisation, it reflects 46% along a, 43% along b and 44% along c, a contrast of 3 points.", "The absorption of a small sphere of it in water has no strong, clear peak between 0.5 and 5 eV, but rises to 49 μm² per μm³ by 5 eV. The sphere's plasmon needs ε₁ near −3.5 and a small ε₂.", "From 4.93 eV to 5.32 eV, ε₁ is negative for one polarisation and positive for another, and that is the widest of several such stretches. But to count as hyperbolic it has to be larger in size than ε₂ in both, and no such range is 0.05 eV wide. Within that stretch it comes nearest at 5.09 eV, where ε is 0.66 + 8.8i along a, −0.68 + 9.4i along b and −0.56 + 9.2i along c."]}, "run_times": {"this_property": ["r²SCAN single point with independent-particle optics (36 atoms, 120 k-points, 60-point k-mesh for the optics, 769 bands, k·p interpolation between the k-points, spin-polarised): 9.3 min on 16 vCPUs (AMD EPYC)."]}}